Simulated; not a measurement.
{"formula": "HoCr6Ge6", "space_group": "Amm2", "property": "altermagnetism and spin splitting", "method": {"name": "r²SCAN", "program": "our DFT code", "known_error": "Its classing of a given order agreed with a second analysis for all 137 antiferromagnets in our tests, so it is as sure as the calculated order and structure."}, "notes": ["The class leaves out the moments of the 4f electrons that are held in the core, and so holds only while those have no order of their own.", "The remaining notes are on the crystal's structure and ground state.", "Ho is calculated as trivalent, with its 4f electrons held in the core, so their moment and levels are left out. Its PAW file is pslibrary's, regenerated with an added f projector that was set by agreement with VASP.", "r²SCAN puts the magnetic metals Cr, Fe and Co too low in energy beside many of their compounds, so one that has been made can seem unstable, most of all where that element is among its competing phases.", "r²SCAN can give a metal moments that are too large, or that the real one lacks, and can choose the wrong order.", "r²SCAN's large moments on Cr made several metals' volumes over 5% too large in our tests."], "caution": "The crystal's structure or ground state is in some doubt; see the notes after the results.", "values": {"is_altermagnet_without_4f_moments": false, "largest_spin_moment_within_a_sphere_without_4f_moments_μB": 2.8}, "structure": {"cell": {"a": 8.276, "b": 9.348, "c": 5.276}, "sites": [["Ho", "2a", 0, 0, 0], ["Cr", "4c", 0.2527, 0, 0.4789], ["Cr", "8f", 0.2505, 0.2437, 0.2613], ["Ge", "4c", 0.3466, 0, 0.9792], ["Ge", "4d", 0, 0.1619, 0.5073], ["Ge", "4e", 0.5, 0.1646, 0.5137]], "relaxed_in": "r²SCAN", "starting_structure": "a calculated one from the Materials Project"}, "ground_state": {"method": "r²SCAN", "program": "our DFT code", "energy_above_hull_meV_per_atom": 9, "magnetic_order_without_4f_moments": "antiferromagnetic"}, "notes_on_the_results": {"notes": ["In the calculated order, spins are opposed in all of the Cr1–Cr2 pairs at 2.55 Å and in all of the Cr2–Cr2 pairs at 2.64 Å. An element's sites are numbered as they come in the structure. The real crystal's pattern can be another.", "It isn't an altermagnet, since a translation takes one spin's atoms to the other's, which makes the two spins' bands the same at every k-point. None of the orders that were searched is one.", "The remaining notes are on the crystal's structure and ground state.", "The crystal's relaxation began in space group P6/mmm with 13 atoms in the primitive cell, and didn't keep that symmetry.", "One compound that might be among its lowest competing phases, Cr₁₁Ge₈ (from the Materials Project, space group Pnma, with 76 atoms in its primitive cell), went uncalculated, so the energy above the hull may be too low.", "A non-collinear magnetic order, of which none was calculated, is likely to be lower."]}}